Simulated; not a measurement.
{"formula": "Tb2SiCl2", "space_group": "P-3m1", "property": "point defect", "of": {"defect": "interstitial H"}, "method": {"name": "HSE06 supercell at one k-point, with the atoms held where r²SCAN+rVV10 left them after a search in PBEsol, and corrected for its size", "program": "VASP 6.6.1, with our DFT code for the band gap and the permittivities, and pydefect 0.10.1 for the correction", "known_error": "Hydrogen's levels were 0.09 eV from measured ones on average in eight semiconductors; those tests had no host whose gap r²SCAN closes."}, "notes": ["Charges from +1 to −1 were calculated, in a supercell of 50 atoms whose images lie 10.7 Å apart. There, at one mean-value k-point, away from Γ, VASP relaxed twelve defect structures with PBEsol, and then, with r²SCAN+rVV10, the best at each charge that the defect held. A relaxation stops, often at its first step in the second functional, once it is predicted to gain under 4 meV more in the first or 8 meV in the second, and that gain is counted. One that runs out of steps may have up to 50 meV left. The size correction (after Kumagai and Oba) uses a static permittivity of 6 to 36 by axis, from our DFT code's perturbation theory with r²SCAN. That functional gives this crystal next to no gap, so the permittivity is a rough one, from a coarse k-mesh that avoids the points of high symmetry.", "A shallow level's depth isn't the hybrid's own, since the model takes its mass and permittivity from the study in r²SCAN.", "The remaining notes are on the crystal's structure and ground state.", "Tb is calculated as trivalent, with its 4f electrons held in the core, so their moment and levels are left out. Its PAW file is pslibrary's, regenerated with an added f projector that was set by agreement with VASP."], "caution": "Some of these results are doubtful; see the notes after them.", "values": {"host_band_gap_eV": 0.19, "stable_charges": [1, 0], "transition_levels": [{"charges": "+1/0", "above_valence_band_eV": 0.19, "below_conduction_band_eV": 0.0, "kind": "shallow donor"}]}, "structure": {"cell": {"a": 4.056, "c": 9.167}, "sites": [["Tb", "2d", "1/3", "2/3", 0.1772], ["Si", "1a", 0, 0, 0], ["Cl", "2d", "1/3", "2/3", 0.6533]], "relaxed_in": "r²SCAN+rVV10", "starting_structure": "a calculated one from the Open Quantum Materials Database"}, "ground_state": {"method": "r²SCAN+rVV10", "program": "our DFT code", "energy_above_hull_meV_per_atom": 0, "magnetic_order_without_4f_moments": "none"}, "notes_on_the_results": {"notes": ["VASP then ran HSE06 on three of the defect's structures and on the perfect cell, with the atoms held. Those are the states that were stable in r²SCAN or might become so, and the hybrid hasn't tested any other charge. The valence-band top is the perfect cell's highest level, moved by r²SCAN's step from its k-point to the true top, and the gap of 0.2 eV is HSE06's by our DFT code. The 4f electrons of Tb are held in the core, so any band edge, level or trapping that they would bring is left out.", "As the Fermi level rises through the gap, the defect's charge goes from +1 to 0. (+1/0) is shallow: no deeper state of its electron was found, and a hydrogen-like model with a calculated band mass of 0.25 free-electron masses binds it by under 0.01 eV. No negative state was found to be stable in the gap.", "Counting from the valence-band top, the study from r²SCAN+rVV10's energies, in the same gap, has (+1/0) shallow, under 0.01 eV from the conduction-band bottom by a hydrogen-like model.", "At a charge of +1, it has 1 Si at 1.59 Å.", "These further numbers aren't settled. Another state at a charge of 0 isn't counted, since a carrier has a wide orbital, which in so small a cell gains too much by exchange with itself. If it is counted, then by HSE06's own states, at +1 and 0, (+1/0) lies 0.25 eV inside the conduction band. The energy of so spread an electron depends on the cell. At its one k-point, the perfect crystal's lowest empty level lies 0.59 eV above the conduction-band bottom, and the electron gains up to 0.10 eV by exchange with itself.", "Only its likeliest places were calculated, so a lower one may have been missed. With so narrow a gap in r²SCAN the bands are far from parabolic, so the band mass is rough, and so is a shallow level's depth. Only the nearest neighbours are listed, so longer bonds may be left out.", "In r²SCAN+rVV10 the crystal's bands meet or nearly do, so its step to the valence-band top is rough.", "The remaining notes are on the crystal's structure and ground state.", "The ground state's bands, in r²SCAN+rVV10, touch or overlap only slightly, and that functional can close a real gap."]}, "run_times": {"this_property": ["Our DFT code, r²SCAN single point, 2 runs (5 atoms): 5 s (72 k-points) and 11 s (882 k-points) on 4 vCPUs (Intel Xeon).", "Our DFT code, r²SCAN single point with band energies, 3 runs (5 atoms): from 5 s (196 k-points, bands at 4 k-points) to 18 s (450 k-points, bands at 207 k-points) on 4 vCPUs (Intel Xeon), summing to 30 s.", "Our DFT code, r²SCAN single point with band energies (5 atoms, 450 k-points, bands at 640 k-points): 15 s on 16 vCPUs (Intel Xeon).", "Our DFT code, HSE06 single point (5 atoms, 144 k-points): 20 s on 16 vCPUs (Intel Xeon).", "Our DFT code, HSE06 single point with band energies (5 atoms, 144 k-points, bands at 6 k-points): 51 s on 16 vCPUs (Intel Xeon).", "Our DFT code, r²SCAN DFPT permittivity and Born charges with their ground state (5 atoms, 81 k-points): 1.9 min on 4 vCPUs (Intel Xeon).", "Our DFT code, r²SCAN DFPT Γ-point phonons with their ground state (5 atoms, 81 k-points): 2.8 min on 4 vCPUs (Intel Xeon).", "pydefect, finite-size charge corrections, 13 runs: 2 to 3 s each on 4 vCPUs, summing to 37 s.", "Its runs, timed or not, include those on the perfect crystal, and the semilocal search for the defect's structures."]}}